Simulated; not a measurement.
{"formula": "Y3Cu4Ge2Si2", "space_group": "Immm", "property": "Bader charges", "method": {"name": "r²SCAN, with Bader's analysis of the density", "program": "our DFT code", "known_error": "In our tests on over 100 crystals, our DFT code's and VASP's mean charges of an element differed by 0.01 e in the median, and by about 0.3 e at most, in perchlorates, where our DFT code's match a calculation with all the electrons."}, "notes": ["A Bader charge is not an oxidation state: in a salt it's usually smaller, and in an alloy it also counts how the atoms share the space.", "Our own script averages the atoms' charges, and gives any maximum of the density on a bond between two like atoms of a non-metal or metalloid to those atoms.", "Electrons between the atoms, as in an electride, count as an atom's unless the density has a maximum there."], "structure": {"cell": {"a": 4.177, "b": 6.571, "c": 13.77}, "sites": [["Y", "2a", 0, 0, 0], ["Y", "4j", 0.5, 0, 0.3689], ["Cu", "8l", 0, 0.3119, 0.3376], ["Ge", "4i", 0, 0, 0.2165], ["Si", "4h", 0, 0.1825, 0.5]], "relaxed_in": "r²SCAN", "starting_structure": "a calculated one from the Open Quantum Materials Database"}, "values": {"mean_charges_e": {"Y": 1.67, "Cu": -0.31, "Ge": -0.82, "Si": -1.07}, "mean_basin_volumes_Å3": {"Y": 14.9, "Cu": 14.9, "Ge": 20.4, "Si": 21.9}}, "ground_state": {"method": "r²SCAN", "program": "our DFT code", "energy_above_hull_meV_per_atom": 27, "magnetic_order": "none"}, "run_times": {"this_property": ["Our DFT code, r²SCAN single point with Bader charges (11 atoms, 480 k-points): 35 s on 4 vCPUs (AMD EPYC)."]}}